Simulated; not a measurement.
{"formula": "Y2IrPtSi4", "space_group": "Amm2", "property": "core-level binding energy in X-ray photoemission", "of": {"line": "Pt 4f7/2"}, "method": {"name": "HSE06 without the valence electrons' spin–orbit coupling, with a core electron lifted to the Fermi level on one atom in a supercell of 48 atoms, and the valence electrons relaxed (ΔSCF)", "program": "dft", "known_error": "In our tests without moments, this calculation in HSE06 put 15 measured lines of elements past Ti too low by 0.4 to 2.8 eV, so only differences between one element's crystals should be set against measurements."}, "notes": ["The energies are the calculation's own, with no measured line to set their scale. In the supercell, the DFT code's search for a lower state of the electrons was off. Satellites, vibrations and surfaces are left out."], "structure": {"cell": {"a": 4.166, "b": 4.131, "c": 16.723}, "sites": [["Y", "2a", 0, 0, 0], ["Y", "2b", 0.5, 0, 0.2094], ["Ir", "2a", 0, 0, 0.7833], ["Pt", "2b", 0.5, 0, 0.4311], ["Si", "2a", 0, 0, 0.355], ["Si", "2a", 0, 0, 0.6435], ["Si", "2b", 0.5, 0, 0.5719], ["Si", "2b", 0.5, 0, 0.8534]], "relaxed_in": "r²SCAN", "starting_structure": "a calculated one from the Open Quantum Materials Database"}, "values": {"binding_energy_from_the_fermi_level_eV": 71.61, "counted_from": "the Fermi level"}, "ground_state": {"method": "r²SCAN", "program": "dft", "energy_above_hull_meV_per_atom": 22, "magnetic_order": "none"}, "notes_on_the_results": {"notes": ["The same calculation in plain r²SCAN gives 72.71 eV. Part of that difference is the core's own, and alike in all of the element's crystals."]}, "run_times": {"this_property": ["HSE06 single point (8 atoms, 216 k-points): 49 s on 16 vCPUs (Intel Xeon).", "HSE06 ΔSCF core-level binding energy from a ground state and a spin-polarised core-hole run (48 atoms, 36 k-points): 34 min on 32 vCPUs (Intel Xeon).", "r²SCAN single point (8 atoms, 216 k-points): 18 s on 4 vCPUs (Intel Xeon).", "r²SCAN ΔSCF core-level binding energy from a ground state and a spin-polarised core-hole run (48 atoms, 36 k-points): 4.0 min on 16 vCPUs (Intel Xeon).", "Together these used 19 vCPU-hours."]}}